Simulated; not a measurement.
{"formula": "Ni7Pd", "space_group": "P-6m2", "property": "Bader charges", "method": {"name": "r²SCAN, with Bader's analysis of the density", "program": "our DFT code", "known_error": "In our tests on over 100 crystals, our DFT code's and VASP's mean charges of an element differed by 0.01 e in the median, and by about 0.3 e at most, in perchlorates, where our DFT code's match a calculation with all the electrons."}, "notes": ["Sites are numbered by element in the order of the structure's list, and are given only where an element's atoms differ by 0.05 e or more.", "A Bader charge is not an oxidation state: in a salt it's usually smaller, and in an alloy it also counts how the atoms share the space.", "Our own script averages the atoms' charges, and gives any maximum of the density on a bond between two like atoms of a non-metal or metalloid to those atoms.", "Electrons between the atoms, as in an electride, count as an atom's unless the density has a maximum there.", "The remaining notes are on the crystal's structure and ground state.", "r²SCAN can give a metal moments that are too large, or that the real one lacks, and can choose the wrong order."], "caution": "The crystal's structure or ground state is in some doubt; see the notes after the results.", "values": {"mean_charges_e": {"Ni": 0.05, "Pd": -0.38}, "charges_of_unlike_sites_e": {"Ni1": 0.02, "Ni2": 0.05, "Ni3": 0.07}, "mean_basin_volumes_Å3": {"Ni": 10.8, "Pd": 14.2}}, "structure": {"cell": {"a": 4.989, "c": 4.154}, "sites": [["Ni", "1a", 0, 0, 0], ["Ni", "3j", 0.5042, 0.4958, 0], ["Ni", "3k", 0.833, 0.167, 0.5], ["Pd", "1d", "1/3", "2/3", 0.5]], "relaxed_in": "r²SCAN", "starting_structure": "a calculated one from the Alexandria database"}, "ground_state": {"method": "r²SCAN", "program": "our DFT code", "energy_above_hull_meV_per_atom": 84, "magnetic_order": "ferromagnetic"}, "notes_on_the_results": {"notes": ["The remaining notes are on the crystal's structure and ground state.", "Another structure of this formula, one from Alexandria in space group Fm-3m, lies 43 meV per atom below the crystal."]}, "run_times": {"this_property": ["Our DFT code, r²SCAN single point with Bader charges (8 atoms, 1,200 k-points, spin-polarised): 2.9 min on 4 vCPUs (AMD EPYC)."]}}